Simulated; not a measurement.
{"formula": "BaZnOS", "space_group": "Cmcm", "property": "the gap, split-off energies, and Rashba and valley splittings of an insulator", "method": {"name": "a study of the band edges with spin–orbit coupling, starting from the crystal as relaxed in r²SCAN", "program": "dft", "settings": {"functional": "r2SCAN"}, "run_in": "r²SCAN with spin–orbit coupling", "as_run": ["The DFT code calculated the crystal again in r²SCAN with spin–orbit coupling, self-consistently and with no atom moved."], "in_general": "The DFT code finds the band edges self-consistently with spin–orbit coupling, on the ground state's structure. A Rashba or other linear coefficient is half the slope at which the spins' branches part, from where time reversal joins them. In r²SCAN, split-off energies lie typically 5% under the measurements in Carrier and Wei (arXiv:cond-mat/0403409). One giant Rashba splitting matches Sakano's photoemission (arXiv:1205.3005). The gaps are too narrow. The DFT code gives the levels and spins. Our own scripts take their differences and slopes, and take the crystal field out of a split-off energy by Hopfield's model."}, "notes": ["The DFT code calculated the crystal again in r²SCAN with spin–orbit coupling, self-consistently and with no atom moved.", "The crystal has an inversion, which with time reversal keeps every level twofold, so no band's spins are split."], "values": {"band_gap_with_spin–orbit_coupling_in_r²SCAN_in_eV": 2.68, "split-off_energy_of_the_valence_edge_in_r²SCAN_in_eV": null, "spin_splitting_at_the_valence_edge_in_r²SCAN_in_meV": 0, "linear_coefficient_of_the_valence_edge's_spin_splitting_in_r²SCAN_in_eV_Å": 0, "share_of_Rashba's_pattern_in_the_valence_edge's_spins_in_r²SCAN_in_%": 0, "share_of_the_valence_edge's_spins_on_one_axis_in_r²SCAN_in_%": null, "overall_share_of_the_valence_edge's_spins_on_one_axis_in_r²SCAN_in_%": null, "split-off_energy_of_the_conduction_edge_in_r²SCAN_in_eV": null, "spin_splitting_at_the_conduction_edge_in_r²SCAN_in_meV": 0, "linear_coefficient_of_the_conduction_edge's_spin_splitting_in_r²SCAN_in_eV_Å": 0, "share_of_Rashba's_pattern_in_the_conduction_edge's_spins_in_r²SCAN_in_%": 0, "share_of_the_conduction_edge's_spins_on_one_axis_in_r²SCAN_in_%": null, "overall_share_of_the_conduction_edge's_spins_on_one_axis_in_r²SCAN_in_%": null, "valley_splitting_of_the_valence_edge_in_r²SCAN_in_meV": 0}, "structure": {"cell": {"a": 3.954, "b": 12.904, "c": 6.124}, "sites": [["Ba", "4c", 0, 0.3926, 0.25], ["Zn", "4c", 0, 0.0971, 0.25], ["O", "4a", 0, 0, 0], ["S", "4c", 0, 0.6918, 0.25]], "relaxed_in": "r²SCAN", "starting_structure": "a measured one from the Crystallography Open Database"}, "notes_on_the_results": {"notes": ["Band gap with the coupling: 2.68 eV, indirect, from Γ to the zone-boundary point k = (0, 1, 0), against 2.69 eV without it. Here k is in the reciprocal axes of the conventional cell.", "Without the coupling, neither edge is a threefold level that lies clear of the other bands, so no split-off energy is given."]}, "run_times": {"this_calculation": ["r²SCAN+SOC single point with band energies (8 atoms, 60 k-points, with a search for the band edges over many further k-points): 7 s on 16 vCPUs (AMD EPYC)."]}}